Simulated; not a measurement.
{"formula": "LiBa2Al(CN2)4", "space_group": "P2_12_12_1", "property": "electric field gradients and quadrupole couplings", "method": {"name": "r²SCAN", "program": "dft", "known_error": "In our tests on 74 crystals, 83 quadrupole couplings of various elements lay typically 10% from the measured ones, and within 25% four times in five, though small ones can be far off."}, "notes": ["The gradients are for atoms at rest. Vzz is the tensor's principal value of largest size. A coupling is the size of eQVzz/h, for the isotope's tabulated quadrupole moment Q (Stone, IAEA, INDC(NDS)-0833, 2021). A site's number counts its element's sites in the structure's order.", "The remaining notes are on the crystal's structure and ground state.", "The gap in r²SCAN is typically 20 to 30% too narrow, by our tests."], "caution": "Some of these results are doubtful; see the notes after them.", "values": {"sites": {"Li": {"Vzz_1e21_V_per_m2": -0.038, "asymmetry": 0.96, "isotope": "7Li", "quadrupole_coupling_size_MHz": 0.037, "highest_NQR_line_MHz": 0.021}, "Ba1": {"Vzz_1e21_V_per_m2": -9.01, "asymmetry": 0.33, "isotope": "137Ba", "quadrupole_coupling_size_MHz": 51.4, "highest_NQR_line_MHz": 26.2}, "Ba2": {"Vzz_1e21_V_per_m2": -8.13, "asymmetry": 0.09, "isotope": "137Ba", "quadrupole_coupling_size_MHz": 46.4, "highest_NQR_line_MHz": 23.2}, "Al": {"Vzz_1e21_V_per_m2": -0.79, "asymmetry": 0.81, "Vzz_axis": "at 42° to its shortest bond (to N)", "isotope": "27Al", "quadrupole_coupling_size_MHz": 2.81, "highest_NQR_line_MHz": 0.768}, "C1": {"Vzz_1e21_V_per_m2": -4.22, "asymmetry": 0.12}, "C2": {"Vzz_1e21_V_per_m2": -4.18, "asymmetry": 0.06}, "C3": {"Vzz_1e21_V_per_m2": -4.06, "asymmetry": 0.08}, "C4": {"Vzz_1e21_V_per_m2": -3.96, "asymmetry": 0.08}, "N1": {"Vzz_1e21_V_per_m2": 0.71, "asymmetry": 0.73, "isotope": "14N", "quadrupole_coupling_size_MHz": 0.352, "highest_NQR_line_MHz": 0.328}, "N2": {"Vzz_1e21_V_per_m2": 3.08, "asymmetry": 0.38, "isotope": "14N", "quadrupole_coupling_size_MHz": 1.52, "highest_NQR_line_MHz": 1.29}, "N3": {"Vzz_1e21_V_per_m2": 3.52, "asymmetry": 0.07, "isotope": "14N", "quadrupole_coupling_size_MHz": 1.74, "highest_NQR_line_MHz": 1.34}, "N4": {"Vzz_1e21_V_per_m2": -0.23, "asymmetry": 0.93, "isotope": "14N", "quadrupole_coupling_size_MHz": 0.114, "highest_NQR_line_MHz": 0.112}, "N5": {"Vzz_1e21_V_per_m2": 3.74, "asymmetry": 0.06, "isotope": "14N", "quadrupole_coupling_size_MHz": 1.85, "highest_NQR_line_MHz": 1.41}, "N6": {"Vzz_1e21_V_per_m2": 0.4, "asymmetry": 0.32, "isotope": "14N", "quadrupole_coupling_size_MHz": 0.196, "highest_NQR_line_MHz": 0.163}, "N7": {"Vzz_1e21_V_per_m2": 3.35, "asymmetry": 0.2, "isotope": "14N", "quadrupole_coupling_size_MHz": 1.66, "highest_NQR_line_MHz": 1.32}, "N8": {"Vzz_1e21_V_per_m2": 1.01, "asymmetry": 0.35, "isotope": "14N", "quadrupole_coupling_size_MHz": 0.501, "highest_NQR_line_MHz": 0.42}}}, "structure": {"cell": {"a": 6.89, "b": 11.814, "c": 11.886}, "sites": [["Li", "4a", 0.034, 0.1261, 0.1696], ["Ba", "4a", 0.2055, 0.8773, 0.4134], ["Ba", "4a", 0.2139, 0.3794, 0.5936], ["Al", "4a", 0.0274, 0.6222, 0.8331], ["C", "4a", 0.1606, 0.4182, 0.8768], ["C", "4a", 0.1597, 0.9236, 0.1107], ["C", "4a", 0.2206, 0.672, 0.6417], ["C", "4a", 0.2344, 0.1802, 0.3645], ["N", "4a", 0.0593, 0.989, 0.0589], ["N", "4a", 0.0744, 0.4978, 0.9246], ["N", "4a", 0.1081, 0.6014, 0.6857], ["N", "4a", 0.1209, 0.1071, 0.3377], ["N", "4a", 0.1459, 0.7471, 0.8958], ["N", "4a", 0.169, 0.2624, 0.0978], ["N", "4a", 0.2378, 0.1438, 0.6656], ["N", "4a", 0.2425, 0.3418, 0.8296]], "relaxed_in": "r²SCAN", "starting_structure": "a calculated one from the Materials Project"}, "ground_state": {"method": "r²SCAN", "program": "dft", "energy_above_hull_meV_per_atom": 0, "magnetic_order": "none"}, "notes_on_the_results": {"notes": ["By Löwdin's projections, Al's p orbital along the axis of Vzz holds 0.39 electrons, and the two across it 0.43 each on average. These counts move charge from anions to cations, so they compare only between sites with like neighbours, and to about 0.03 electron. In our tests an imbalance of under 0.2 electron followed the gradient poorly.", "Where the asymmetry is near 1, Vzz's sign and axis say little."]}, "run_times": {"this_property": ["r²SCAN single point with electric field gradients (64 atoms, 54 k-points): 61 s on 16 vCPUs (AMD EPYC).", "r²SCAN single point (64 atoms, 54 k-points): 79 s on 16 vCPUs (AMD EPYC).", "Together these used 37 vCPU-minutes."]}}